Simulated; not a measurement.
{"fragment": "CH3C(O)CHC(CH2)O", "formula": "C5H6O2", "face": "IrSi(011)", "about": "Part of a network of reactions for the thermal atomic layer deposition of IrSi on itself. The slab was cut from the crystal at rev-vdW-DF2's lattice (a = 5.556, b = 3.295, c = 6.265 Å), and is 7.4 Å thick, with its lowest 50% of atoms held and Si outermost. In rev-vdW-DF2 it had the lowest surface energy, by only 1 to 3%, of 38 endings of 9 low-index faces that aren't polar, each in its smallest cell, at chemical potentials midway between those of the film's equilibria with its two neighbouring solids. In rev-vdW-DF2's tests of this slab with Cl, CO and an adatom, a finer k-mesh than the energies' moved an energy of adsorption by up to 0.03 eV (1.6%), and more held layers by 0.07 eV (4.1%), where the percentages are of those energies' mean size.", "method": "Plane-wave PAW DFT. rev-vdW-DF2 made the structures and vibrations, from starts that learned potentials proposed, and r²SCAN+rVV10, optB88-vdW and RPBE are single points on those structures. optB88-vdW is close kin to rev-vdW-DF2, so their agreement shows little, and RPBE has no dispersion, so it binds large fragments too weakly. A star marks what is adsorbed. Each fragment is alone in its cell on a clean face, where a film that grows is crowded and rough. Energies are electronic, with no zero-point energy unless they say so. The slab is Ir48Si48, with its lowest 48 atoms held, in a cell of 1.57 nm² by 25 Å, with a dipole correction. Its k-mesh is 2×2 shifted for structures and 2×2 shifted for energies, which are extrapolated from a Gaussian smearing of 0.2 eV. Each energy had a search for lower electronic states. rev-vdW-DF2's also tested for a magnet, and the other methods have spin only where it found one. Free molecules and solids were relaxed in rev-vdW-DF2 too, in cells and meshes of their own, and each method has one cutoff for them and the slab. Atoms count as bonded within 1.22 times the sum of their covalent radii plus 0.1 Å, and hollows of different stacking aren't told apart. Wavenumbers are with the slab held still, so by the reduced mass the stretch of a bond to one of its atoms is too low, by up to about half where that atom is much the lighter.", "search": "The learned potential PET-MAD relaxed 112 starts, which were made by docking it at random sites. It then tried 96 changes to the lowest. Another learned potential relaxed 144 more starts. DFT relaxed 3 of the proposed structures.", "known_errors": ["Against 9 binding energies of H, O and small molecules on Ru, Rh and Ir, derived from measurements, the mean absolute error was 0.33 eV (29% of the mean size) in rev-vdW-DF2, 0.49 (43%) in r²SCAN+rVV10, 0.33 (29%) in optB88-vdW and 0.29 (25%) in RPBE. In rev-vdW-DF2, all of them were too strong. RPBE's error is mostly that of NH₃ and two alkanes, which it binds too weakly or not at all. In rev-vdW-DF2, 7 differences between them of over 0.2 eV (0.61 on average) were 25% off, and 100% had the right sign. So rev-vdW-DF2 missed our pass mark (0.2 eV and 25%, with differences under 50% off and 85% right in sign). Trends between faces are barely tested. No measured case had a halogen, a precursor or a large ligand, or was on Mo or a compound.", "A random 75 early fragments were searched again, about three times as hard and from another seed. In rev-vdW-DF2 that found a state over 0.1 eV lower (3% of a mean formation energy) in 6 of them, by at most 0.8 eV. The larger ones among them had had about 50 to 65 starts on PET-MAD, where later ones have 112."], "first_starts_that_became_something_else_on_PET-MAD": {"cyclo[C(O)CH(C(CH3)(O))CH2]*": 1}, "formation_energy_eV": {"reaction": "5 CH4(g) + 2 H2O(g) → CH3C(O)CHC(CH2)O* + 9 H2(g)", "rev-vdW-DF2": 3.51, "r²SCAN+rVV10": 3.74, "optB88-vdW": 3.55, "RPBE": 5.97, "range": "2.46 eV, 59% of their mean size (0.23 eV without RPBE)", "signs": "agree"}, "in_rev-vdW-DF2": {"bonded": "C to 1 Si; C to 1 Ir (×3); O to 1 Si (×2)", "bonds_to_the_slab_Å": {"C1–Si(s)": [1.93], "C4–Ir(s)": [2.43], "O5–Si(s)": [1.73], "C6–Ir(s)": [2.31], "C8–Ir(s)": [2.2], "O13–Si(s)": [1.69]}, "own_bonds_Å": {"C1–C4": 1.51, "C4–O5": 1.38, "C4–C6": 1.41, "C6–C8": 1.5, "C8–C9": 1.52, "C8–O13": 1.46}, "bader_charge_e": -2.16, "bader_charges_e": {"C1": -0.59, "C4": 0.49, "O5": -1.31, "C6": -0.08, "C8": 0.35, "C9": 0.04, "O13": -1.27}, "work_function_eV": {"clean": 4.95, "with_it": 4.86}, "d_band_centre_of_the_bonded_atoms_when_clean_eV": -2.11, "largest_move_of_a_slab_atom_Å": 0.32, "poses_and_their_eV_above_it_on_the_structures_mesh": [["C to 1 Si; C to 1 Ir (×3); O to 1 Si (×2)", 0.0], ["C to 1 Si; O to 1 Si (×2); C to 1 Ir (×2)", 0.06], ["C to 1 Si; O to 1 Si (×2)", 0.1]], "structure_Å": "C1 0.00 0.00 1.98; H2 1.01 0.00 2.42; H3 -0.71 -0.49 2.66; C4 -0.44 1.40 1.61; O5 0.51 2.40 1.69; C6 -1.81 1.61 1.33; H7 -2.40 0.70 1.47; C8 -2.70 2.82 1.33; C9 -2.28 3.90 2.30; H10 -3.02 4.72 2.32; H11 -1.29 4.31 2.05; H12 -2.24 3.47 3.32; O13 -4.04 2.36 1.68; Si(s) 0.00 -0.74 0.19; Ir(s) -0.89 1.35 -0.77; Si(s) 1.18 2.57 0.11; Ir(s) -2.83 3.40 -0.79; Si(s) -4.79 2.25 0.18"}, "run_times": ["a search for a fragment's poses with the learned potential PET-MAD (109 atoms): 669 s on 16 vCPUs (AMD EPYC).", "relaxations with a learned potential, and not DFT (109 atoms): 27 s on one shared H100.", "rev-vdW-DF2 relaxation of a slab, 4 runs (96 to 109 atoms): 55 to 280 s each on 16 vCPUs (AMD EPYC).", "rev-vdW-DF2 single point on a slab, with a search for lower electronic states, 4 runs (96 to 109 atoms): 29 to 526 s each on 16 vCPUs (AMD EPYC, Intel Xeon).", "r²SCAN+rVV10 single point on a slab, with a search for lower electronic states, 2 runs (96 to 109 atoms): 116 to 166 s each on 16 vCPUs (AMD EPYC).", "optB88-vdW single point on a slab, with a search for lower electronic states, 2 runs (96 to 109 atoms): 31 to 112 s each on 16 vCPUs (AMD EPYC, Intel Xeon).", "RPBE single point on a slab, with a search for lower electronic states, 2 runs (96 to 109 atoms): 21 to 35 s each on 16 vCPUs (AMD EPYC).", "rev-vdW-DF2 force constants of an adsorbate by finite differences in the DFT code, 3 runs (109 atoms): 437 to 1,304 s each on 16 vCPUs (AMD EPYC, Intel Xeon)."]}